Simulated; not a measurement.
{"formula": "MnFeN2", "space_group": "R3m", "property": "electric field gradients and quadrupole couplings", "method": {"name": "r²SCAN", "program": "dft", "known_error": "In our tests on 74 crystals, none a known magnet or with a U, 83 quadrupole couplings lay typically 10% from the measured ones, but small ones can be far off, and in four salts with nearly degenerate d orbitals Fe's Mössbauer splittings were mostly 1.6 to 3 times too large."}, "notes": ["The gradients are for atoms at rest. Vzz is the tensor's principal value of largest size. A coupling is the size of eQVzz/h, for the isotope's tabulated quadrupole moment Q (Stone, IAEA, INDC(NDS)-0833, 2021). A site's number counts its element's sites in the structure's order.", "The gradients are those of the magnetic state, whose order, uneven filling of the orbitals or slight distortion can give a site a gradient or an asymmetry that the structure's symmetry forbids. Where it makes a site's atoms differ, the largest is given. An NQR line leaves out the hyperfine field of that order, which would split it.", "The remaining notes are on the crystal's structure and ground state.", "r²SCAN can give a metal moments that are too large, or that the real one lacks, and can choose the wrong order."], "caution": "Some of these results are doubtful; see the notes after them.", "values": {"sites": {"Mn": {"Vzz_1e21_V_per_m2": 1.55, "asymmetry": 0.14, "Vzz_axis": "at 53° to its shortest bond (to N)", "isotope": "55Mn", "quadrupole_coupling_size_MHz": 12.4, "highest_NQR_line_MHz": 3.7}, "Fe": {"Vzz_1e21_V_per_m2": 0.89, "asymmetry": 0.04}, "N1": {"Vzz_1e21_V_per_m2": 0.73, "asymmetry": 0.44, "isotope": "14N", "quadrupole_coupling_size_MHz": 0.36, "highest_NQR_line_MHz": 0.31}, "N2": {"Vzz_1e21_V_per_m2": -1.16, "asymmetry": 0.14, "isotope": "14N", "quadrupole_coupling_size_MHz": 0.572, "highest_NQR_line_MHz": 0.45}}}, "structure": {"cell": {"a": 3.126, "c": 15.316}, "sites": [["Mn", "3a", 0, 0, 0], ["Fe", "3a", 0, 0, 0.4985], ["N", "3a", 0, 0, 0.1238], ["N", "3a", 0, 0, 0.6243]], "relaxed_in": "r²SCAN", "starting_structure": "a guess, made by putting other elements into another crystal's structure, and relaxing or resizing it with learned potentials"}, "ground_state": {"method": "r²SCAN", "program": "dft", "energy_above_hull_meV_per_atom": 73, "magnetic_order": "antiferromagnetic"}, "notes_on_the_results": {"notes": ["By Löwdin's projections, Mn's d orbitals hold 5.39 electrons, and dxy + dx²−y² − (dxz + dyz)/2 − dz² is +0.14, with z along the axis of Vzz. These counts move charge from anions to cations, so they compare only between sites with like neighbours, and to about 0.03 electron. A positive imbalance makes Vzz more positive, but uneven p orbitals, which aren't counted, often outweigh it.", "At Fe, N1 and N2, a coarser mesh of k-points may change the gradient by up to a quarter, or by 0.04 × 10²¹ V/m² where it is small.", "The remaining notes are on the crystal's structure and ground state.", "In its magnetic order, a distortion strains the crystal by up to 1.9% and shifts atoms by up to 0.03 Å, which is averaged out in the structure that is given."]}, "run_times": {"this_property": ["r²SCAN single point with electric field gradients, 2 runs (8 atoms, spin-polarised): 43 s (2,200 k-points) and 91 s (4,394 k-points) on 16 vCPUs (AMD EPYC).", "r²SCAN single point (8 atoms, 1,008 k-points, spin-polarised): 29 s on 16 vCPUs (AMD EPYC).", "Together these used 43 vCPU-minutes."]}}